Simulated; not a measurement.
{"formula": "Rb3Nb6SBr17", "space_group": "C2/c", "property": "orbital make-up of the electronic states", "method": {"name": "r²SCAN+rVV10, with Löwdin's projections of the states", "program": "our DFT code", "known_error": "In our tests on 61 crystals, our DFT code and VASP agreed within 0.05 eV on a centre and 1 point on a share nine times in ten, but another choice of orbitals often changes a share by 10 to 60% of itself, and typically moves a centre by 0.1 eV, or by 0.3 for an early metal's d and 0.7 for a metal's p."}, "notes": ["Our DFT code projects the states on free atoms' orbitals, made orthogonal by Löwdin's method, and our own script averages over energy, so counts and shares are approximate.", "A shell's centre is the mean energy of the middle 80% of its filled states, over all its element's atoms, and its marks are the means around their 10% and 90% points. Its count includes its share of the bonds, so a formally empty shell has one too.", "Energies are from the valence-band top, and states are counted down to −17 eV. A shell may have gaps between its marks, so its centre is a mean and needn't be a level. Weight in a distant band can pull a mark far out, and the centre too.", "The shares of the highest filled and the lowest empty state are means over any states that are degenerate with them. Those within 0.3 eV can differ, since a flatter band nearby can outweigh that state.", "The rest of the states lies in shells that aren't named, such as most elements' outer s, or in no orbital, as between the atoms. Most metals' empty p shells aren't projected on, so their neighbours' counts and shares take in part of that weight.", "These states are calculated without spin–orbit coupling, which would split Br 4p and Rb 4p."], "caution": "The crystal's structure or ground state is in some doubt; see the notes after the results.", "structure": {"cell": {"a": 17.019, "b": 18.803, "c": 9.395, "beta": 90.63}, "sites": [["Rb", "4e", 0, 0.0477, 0.25], ["Rb", "8f", 0.2201, 0.4461, 0.1667], ["Nb", "8f", 0.0173, 0.3206, 0.5176], ["Nb", "8f", 0.0739, 0.187, 0.6403], ["Nb", "8f", 0.129, 0.3236, 0.759], ["S", "4e", 0, 0.7228, 0.25], ["Br", "4e", 0, 0.3852, 0.25], ["Br", "8f", 0.0611, 0.4356, 0.8901], ["Br", "8f", 0.0663, 0.1213, 0.8961], ["Br", "8f", 0.0811, 0.2182, 0.3737], ["Br", "8f", 0.1301, 0.2756, 0.0269], ["Br", "8f", 0.1322, 0.0587, 0.5553], ["Br", "8f", 0.1485, 0.3914, 0.5189], ["Br", "8f", 0.2198, 0.2208, 0.6808], ["Br", "8f", 0.2368, 0.1088, 0.1687]], "relaxed_in": "r²SCAN+rVV10", "starting_structure": "a measured one from the Crystallography Open Database"}, "values": {"filled_shells": {"Rb 4p": {"electrons_per_atom": 6.0, "centre_eV": -11.46, "lower_mark_eV": -11.5, "upper_mark_eV": -11.4}, "Nb 4d": {"electrons_per_atom": 4.0, "centre_eV": null, "lower_mark_eV": null, "upper_mark_eV": -0.9}, "S 3p": {"electrons_per_atom": 4.0, "centre_eV": -6.76, "lower_mark_eV": null, "upper_mark_eV": -4.2}, "Br 4p": {"electrons_per_atom": 5.3, "centre_eV": -3.97, "lower_mark_eV": -5.6, "upper_mark_eV": -2.3}}, "shares_within_0.3_eV_of_the_valence_band_top_percent": {"Nb 4d": 66, "Br 4p": 30, "the rest": 4}, "shares_within_0.3_eV_of_the_conduction_band_bottom_percent": {"Nb 4d": 77, "Br 4p": 18, "S 3p": 1, "the rest": 4}, "shares_of_the_highest_filled_state_percent": {"Nb 4d": 63, "Br 4p": 34, "the rest": 3}, "shares_of_the_lowest_empty_state_percent": {"Nb 4d": 76, "Br 4p": 19, "the rest": 5}}, "ground_state": {"method": "r²SCAN+rVV10", "program": "our DFT code", "energy_above_hull_meV_per_atom": 0, "magnetic_order": "none"}, "notes_on_the_results": {"notes": ["Part of Nb 4d lies far down, among the s bands, which pull its lower mark down to −9.0 eV, and can pull its centre too, which comes out at −3.38 eV, so neither is given as a value.", "Part of S 3p lies far down, among the s bands, which pull its lower mark down to −7.4 eV, so that isn't given as a value.", "The highest energy at which Rb 4p holds most of the states is −11.35 eV, and the next band begins 3.95 eV above that.", "The remaining notes are on the crystal's structure and ground state.", "At its size, the gap in r²SCAN+rVV10 is typically 20 to 40% too narrow, by our tests, and can be under half the real one."]}, "run_times": {"this_property": ["Our DFT code, r²SCAN+rVV10 single point with density of states (54 atoms, 3×3×3 k-mesh, 150-point k-mesh for the density of states): 6.6 min on 16 vCPUs (AMD EPYC)."]}}